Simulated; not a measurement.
{"formula": "Na2SnTeO6", "space_group": "P2_1/c", "property": "dielectric response", "method": {"name": "r²SCAN perturbation theory, at 0 K", "program": "dft", "known_error": "In our tests against measurements, in r²SCAN, electronic permittivities of main-group and closed-shell compounds were typically 4% too high (65 crystals), and static ones under 20 were 4% off (85, mostly measured at room temperature)."}, "notes": ["The indices and the reflectance, at normal incidence, hold well below the gap and above the vibrations, and the polarisability is by Clausius and Mossotti's relation. A single permittivity is a mean over directions, and the single index and the reflectance follow from the mean electronic permittivity. The principal indices are listed lowest first, and the birefringence is their spread.", "Tensors have x along a and y in the plane of a and b, and a Born tensor is that of the atom at its site's listed position, with a row for each direction of the field. An element's sites are numbered in the structure's order.", "The listed frequencies are harmonic, at Γ and transverse, with each degenerate set given once. Stability away from Γ wasn't calculated.", "The values leave out spin–orbit coupling.", "The remaining notes are on the crystal's structure and ground state.", "A real form can lie above another if it is made at high pressure or temperature. DFT can also misrank two forms, as r²SCAN puts rutile above anatase, and hcp Co above bcc.", "The gap of an oxide of Zn, Cd, In or tetravalent Sn in r²SCAN is often half the real one."], "values": {"static_permittivity": 12.1, "electronic_permittivity": 3.86, "ionic_permittivity": 8.2, "refractive_index": 1.97, "principal_refractive_indices": [1.958, 1.966, 1.973], "birefringence": 0.014, "reflectance_below_the_gap": 0.106, "electronic_polarisability_Å3_per_formula_unit": 13.3, "static_permittivity_tensor": [[10.7, 0, 0], [0, 12.1, 0], [0, 0, 13.3]], "electronic_permittivity_tensor": [[3.83, 0, 0], [0, 3.89, 0], [0, 0, 3.87]], "born_charges_e": [{"site": "Na", "mean": 1.07, "tensor": [[1.06, 0.03, 0.01], [0.08, 1.07, 0.01], [-0.01, 0.02, 1.08]]}, {"site": "Sn", "mean": 4.61, "tensor": [[4.58, 0.44, -0.66], [-0.54, 4.64, -0.06], [0.65, 0.15, 4.6]]}, {"site": "Te", "mean": 5.44, "tensor": [[5.4, 0.58, 0.93], [-0.81, 5.48, 0.1], [-0.91, -0.2, 5.43]]}, {"site": "O1", "mean": -2.04, "tensor": [[-2.37, 0.89, -0.1], [1.0, -2.33, 0.02], [-0.05, 0.01, -1.41]]}, {"site": "O2", "mean": -2.03, "tensor": [[-2.23, -0.95, -0.07], [-0.88, -2.44, -0.11], [0.05, -0.05, -1.41]]}, {"site": "O3", "mean": -2.03, "tensor": [[-1.46, -0.08, 0.02], [0.07, -1.35, 0.01], [0.14, 0.04, -3.28]]}], "infrared_active_frequencies_cm-1": [107, 108, 147, 155, 161, 182, 184, 207, 209, 221, 228, 235, 236, 241, 267, 273, 291, 292, 308, 337, 376, 376, 384, 396, 405, 442, 479, 687, 688, 691, 696, 701, 708], "permittivity_that_each_adds": [0.0, 0.41, 0.02, 0.23, 0.39, 0.66, 0.01, 0.22, 0.15, 0.25, 0.02, 1.04, 0.81, 0.63, 0.1, 0.1, 0.06, 0.12, 0.13, 0.51, 0.03, 0.19, 0.2, 0.52, 0.3, 0.0, 0.04, 0.02, 0.39, 0.0, 0.33, 0.0, 0.3], "other_optical_frequencies_cm-1": [141, 168, 175, 177, 183, 196, 206, 232, 236, 252, 293, 317, 340, 389, 408, 445, 452, 464, 583, 583, 588, 769, 794, 806], "highest_polar_longitudinal_frequency_cm-1": 814}, "structure": {"cell": {"a": 5.405, "b": 5.483, "c": 9.41, "beta": 125.07}, "sites": [["Na", "4e", 0.2406, 0.0409, 0.7498], ["Sn", "2a", 0, 0, 0], ["Te", "2d", 0.5, 0, 0.5], ["O", "4e", 0.1664, 0.1966, 0.4547], ["O", "4e", 0.2601, 0.7131, 0.4526], ["O", "4e", 0.3487, 0.0251, 0.2589]], "relaxed_in": "r²SCAN", "starting_structure": "a measured one from the Crystallography Open Database"}, "ground_state": {"method": "r²SCAN", "program": "dft", "energy_above_hull_meV_per_atom": 43, "magnetic_order": "none"}, "notes_on_the_results": {"notes": ["Of the 8.20 that the ions add to the mean permittivity, 1.04 comes from the vibration at 235 cm⁻¹ (kinetic energy 48% Sn and 40% O), 0.81 from that at 236 cm⁻¹ (47% Sn, 38% O and 12% Na) and 0.66 from that at 182 cm⁻¹ (66% Na and 18% O). The lowest vibration that adds 0.1 or more is at 108 cm⁻¹ (36% Te, 35% Sn and 26% O), and adds 0.41. The polar vibrations' mean frequency, weighted by what each adds and taken over inverse squares, is 226 cm⁻¹.", "The lowest optical vibration's kinetic energy is 37% Te, 33% Sn and 24% O, and the highest one's 100% O.", "The structure's symmetry forbids piezoelectricity.", "The remaining notes are on the crystal's structure and ground state.", "The crystal lies 43 meV per atom above another structure of this formula, one from our own calculations in space group R3."]}, "run_times": {"this_property": ["r²SCAN DFPT Γ-point phonons, permittivity and Born charges with their ground state (20 atoms, 72 k-points, further k-points of its own for the field's response): 78 s on 16 vCPUs (Intel Xeon)."]}}